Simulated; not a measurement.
{"material": "amorphous Nb₃₅Si₇Te₅₈ oxide", "nominal_atomic_percent": {"Nb": 11.02, "O": 68.5, "Si": 2.2, "Te": 18.27}, "how_its_cells_were_made": "The learned potential PET-MAD-S 1.6 cooled 6 melts of about 100 atoms (starting temperature 3200 to 3800 K) at 69 to 84 K/ps, with its pressure corrected to DFT's, to 45% of their starting temperature, and then to 300 K in a few ps. VASP, in r²SCAN+rVV10 without spin, then relaxed each glass's atoms and volume at 0 K. Springs kept the hot anions from pairing. So fast a quench leaves more disorder than a real glass has, and the composition may really crystallise or unmix.", "cell": "Number 5 of 6. One cell's values scatter about the glass's.", "atoms_in_the_cell": {"Nb": 12, "O": 70, "Si": 2, "Te": 18}, "structure": {"method": "A learned potential's quench, last relaxed in r²SCAN+rVV10 by our DFT code.", "cubic_cell_side_angstrom": 11.513, "positions_angstrom": {"Nb": [[8.4, 0.06, 5.53], [8.01, 4.77, 8.76], [5.26, 4.72, 10.97], [4.55, 7.97, 2.86], [3.58, 4.63, 4.63], [1.68, 5.6, 0.43], [8.66, 5.94, 0.83], [10.66, 5.14, 6.81], [0.42, 2.03, 1.24], [10.63, 4.15, 10.59], [4.94, 10.86, 5.31], [9.35, 9.96, 1.26]], "O": [[1.84, 1.52, 8.02], [1.95, 5.74, 4.93], [6.76, 1.85, 6.87], [9.18, 0.82, 9.96], [6.42, 4.84, 7.57], [4.56, 1.35, 5.44], [8.68, 7.76, 0.54], [4.17, 5.9, 6.31], [0.44, 10.85, 6.78], [3.15, 10.74, 9.29], [10.14, 2.69, 0.3], [0.29, 0.71, 11.0], [4.9, 9.22, 4.24], [5.47, 4.04, 5.17], [6.6, 0.14, 4.33], [5.15, 10.07, 11.18], [6.98, 0.84, 1.91], [4.61, 6.26, 3.5], [2.5, 3.97, 8.3], [6.05, 7.55, 7.4], [3.12, 0.06, 3.29], [10.54, 8.52, 5.3], [0.82, 3.89, 0.2], [0.17, 6.53, 7.27], [3.64, 3.58, 2.97], [3.09, 10.72, 6.05], [6.18, 8.33, 1.89], [9.52, 0.35, 1.35], [3.67, 8.42, 1.22], [11.51, 2.83, 2.69], [10.1, 4.92, 8.87], [2.92, 3.38, 5.68], [1.35, 7.48, 0.34], [7.6, 10.11, 0.53], [8.73, 0.25, 7.44], [5.87, 10.52, 6.71], [4.61, 1.35, 8.45], [0.22, 3.52, 6.91], [8.43, 1.84, 4.55], [7.9, 6.67, 9.24], [11.01, 8.97, 1.18], [8.58, 2.89, 8.49], [5.01, 3.08, 0.53], [8.64, 4.56, 10.87], [10.01, 11.41, 4.98], [6.43, 3.89, 9.77], [9.96, 9.98, 10.74], [10.56, 5.4, 4.93], [0.23, 3.0, 9.44], [1.47, 5.82, 9.89], [10.45, 9.01, 8.11], [7.16, 9.36, 9.37], [1.03, 10.24, 4.28], [2.42, 2.14, 1.0], [8.09, 9.61, 5.41], [6.46, 5.84, 0.14], [1.53, 5.62, 2.35], [2.54, 8.02, 3.53], [9.97, 5.74, 2.39], [8.25, 2.97, 2.18], [9.19, 9.38, 3.05], [7.56, 5.71, 2.34], [3.46, 5.29, 0.33], [0.64, 0.32, 2.15], [4.32, 5.66, 9.44], [8.48, 7.2, 4.41], [0.98, 9.56, 10.22], [2.79, 10.93, 0.49], [8.74, 5.38, 6.93], [10.69, 5.78, 0.05]], "Si": [[9.1, 8.7, 4.54], [1.15, 3.02, 8.13]], "Te": [[1.56, 0.12, 5.43], [0.19, 8.89, 6.81], [10.85, 11.35, 9.69], [4.03, 2.1, 1.89], [1.87, 10.44, 2.4], [6.91, 1.96, 3.48], [11.33, 8.26, 10.89], [3.1, 1.06, 9.49], [8.3, 1.77, 0.7], [7.67, 1.24, 8.65], [1.1, 6.86, 3.7], [7.74, 8.21, 8.07], [3.29, 9.44, 10.99], [5.0, 2.61, 6.75], [8.84, 5.39, 3.86], [2.73, 5.86, 8.49], [6.04, 6.0, 6.12], [6.47, 8.69, 11.5]]}}, "density": {"method": "The volume that VASP's r²SCAN+rVV10 gave after the learned potential's quench.", "known_error": "It was 4% from the measured density (root mean square) in 45 oxide glasses and dense films.", "g_per_cm3": 4.99}, "thermal_conductivity": {"method": "Calculated by the harmonic theory of Allen and Feldman, in r²SCAN+rVV10 without spin, by our plane-wave PAW DFT code. That relaxed the cell's atoms again at its volume, to 0.003 eV/Å, and found its force constants by perturbation theory, at 500 eV and Γ. They were interpolated to 4×4×4 wavevectors, with the long-ranged forces of the Born charges. A mode's diffusivity sums its couplings to the others by the heat flux, and we gave that sum's delta function a Gaussian's standard deviation of 1 meV, which is four spacings of the lower half of the modes. The modes have Bose–Einstein statistics, and the structure is frozen at every temperature. Anharmonicity, the long free paths of sound waves, any electrons' heat and a film's interfaces are left out.", "known_error": "It usually reads low, and it failed its check on films. For about 55 bulk oxide glasses at room temperature, it gave a median 0.8 of the measured value, and 0.65 to 1.1 for eight in ten. About a quarter of those were measured as diffusivities, which we multiplied by our own heat capacities. For 19 oxide and nitride films the median was 0.8 too, but that range was 0.5 to 1.6, and it predicted the changes between one laboratory's films no better than assuming none. In–Zn and In–Ga–Zn oxides read 0.45 to 0.75, and no oxide of Hf or Zr could be checked. Other temperatures are nearly unchecked, and the cold values can be much lower still, as Si₃N₄'s was at 100 K.", "at_300_k_w_per_m_k": 0.595, "along_x_y_and_z_at_300_k_w_per_m_k": [0.593, 0.554, 0.638], "by_temperature_w_per_m_k": {"100 K": 0.331, "150 K": 0.431, "200 K": 0.503, "250 K": 0.556, "300 K": 0.595, "400 K": 0.646, "500 K": 0.676, "600 K": 0.694}}, "dielectric_response": {"method": "Perturbation theory in r²SCAN+rVV10 by our DFT code, on a shifted 2×2×2 mesh, with the ions' part from the harmonic modes at Γ. One soft mode can dominate that part in a cell.", "known_error": "These weren't themselves checked against measurements. In 356 oxide cells both constants were a median 2% above those of a method in VASP, whose static constant erred by about 25% against measured oxides. That one was 1.6 to 1.8 times too high for five of nine films with much La or Zr, and only 0.4 to 0.6 of the four highest measured constants, those of Nb₂O₅, SrTa₂O₆, LaLuO₃ and a bismuth borate.", "electronic_dielectric_constant": 4.38, "static_dielectric_constant": 24.4, "mean_born_charges_e": {"Nb": 5.72, "O": -2.21, "Si": 4.05, "Te": 4.31}}, "run_times": ["r²SCAN+rVV10 relaxation, perturbation theory with a field and Allen–Feldman sums in our DFT code (102 atoms): 699 s on 16 vCPUs (AMD EPYC)."]}